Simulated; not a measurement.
{"formula": "K3Pm2DyTe6", "space_group": "C2/m", "property": "effective masses", "method": {"name": "r²SCAN+rVV10 without spin–orbit coupling or phonons, as the bare bands' conductivity masses, averaged over each edge's carriers at 300 K", "program": "Our DFT code and BoltzTraP2 26.3.1", "known_error": "We have no test with 4f electrons in the core, and in our tests against HSE06 with spin–orbit coupling, r²SCAN's mean masses were 8% off for the electrons of 12 semiconductors and 13% off for the holes of nine, which were mostly too light."}, "notes": ["A carrier's mass is the harmonic mean over directions.", "The distance to the next band is the least at one k-point, among the states within 0.1 eV of the edge.", "Spin–orbit coupling on its heavy atoms can change the masses markedly.", "Real 4f levels, which are left out, can lie within the gap, and then take the place of a band edge.", "Coordinates of k are in the reciprocal axes of the conventional cell.", "The remaining notes are on the crystal's structure and ground state.", "Pm and Dy are calculated as trivalent, with their 4f electrons held in the core, so those moments and levels are left out. Their PAW files are pslibrary's, regenerated with an added f projector that was set by agreement with VASP.", "The gap in r²SCAN+rVV10 is typically 20 to 30% too narrow, by our tests.", "With spin–orbit coupling a gap in r²SCAN+rVV10 is usually too narrow, so it needn't be nearer the real one than the gap without.", "The ground state's values with spin–orbit coupling are our DFT code's without it, plus the changes that VASP finds in r²SCAN, since our DFT code can't add it with our PAW files that hold 4f electrons in the core."], "caution": "The crystal's structure or ground state is in some doubt; see the notes after the results.", "structure": {"cell": {"a": 7.83, "b": 13.563, "c": 8.517, "beta": 107.85}, "sites": [["K", "2a", 0, 0, 0], ["K", "4g", 0, 0.3313, 0], ["Pm", "4h", 0, 0.1664, 0.5], ["Dy", "2d", 0, 0.5, 0.5], ["Te", "4i", 0.2448, 0, 0.7156], ["Te", "8j", 0.2352, 0.3363, 0.7148]], "relaxed_in": "r²SCAN+rVV10", "starting_structure": "a calculated one from the Alexandria database"}, "values": {"electron_mass_mₑ": 0.48, "electron_masses_by_direction_mₑ": {"along b": 0.41, "along a": 0.41, "normal to the ab plane": 0.72}, "electron_density_of_states_mass_mₑ": 1.3, "effective_density_of_conduction_states_at_300_K_per_cm3": 3.8e+19, "conduction_bottom_at": "zone-boundary point k = (0, 1, 0)", "distance_to_the_next_conduction_band_eV": 0.23, "hole_mass_mₑ": 0.53, "hole_masses_by_direction_mₑ": {"along b": 0.38, "along a": 0.39, "normal to the ab plane": 2.1}, "hole_density_of_states_mass_mₑ": 1.0, "effective_density_of_valence_states_at_300_K_per_cm3": 2.5e+19, "valence_top_at": "Γ", "distance_to_the_next_valence_band_eV": 0.0}, "ground_state": {"method": "r²SCAN+rVV10", "program": "our DFT code", "energy_above_hull_meV_per_atom": 1, "magnetic_order_without_4f_moments": "none"}, "notes_on_the_results": {"notes": ["Two bands meet at the valence top, to within 5 meV.", "The remaining notes are on the crystal's structure and ground state.", "The ground state's band edges weren't searched for again with spin–orbit coupling, so its gap with that may be too wide."]}, "run_times": {"this_property": ["Our DFT code, r²SCAN+rVV10 single point with band energies, 6 runs (12 atoms, 3×3×3 k-mesh): from 12 s (bands at 46 k-points) to 52 s (bands at 320 k-points) on 16 vCPUs (Intel Xeon), summing to 3.0 min.", "BoltzTraP2, band interpolation and Boltzmann transport (12 atoms, 6 bands, 736 irreducible k-points): 21 s on 4 vCPUs (Intel Xeon).", "Together these used 50 vCPU-minutes."]}}